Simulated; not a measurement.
{"formula": "RbZnMoF6", "space_group": "Imma", "property": "magnetic ground state among collinear orders", "method": {"name": "r²SCAN+U (U = 2.7 eV on Mo)", "program": "dft", "known_error": "On oxides and halides with a U in our tests, it told rightly whether a magnet has a net moment or is an antiferromagnet in 158 of 184, missed measured ordered moments by 0.3 μB on average, and gave an order to 10 of 11 that really have none. Its competing phases and elements may have used any of our builds. Put on one zero, their energies agreed within 0.13 meV per atom in nine of ten, but about one magnetic run in fifty ended in another state."}, "notes": ["The moments are spins alone, and a site's is that within a sphere whose radius is about 0.4 of its atom's shortest bond. That holds only a third to three quarters of a 4d or 5d ion's spin.", "A label such as F2 counts that element's sites, in the structure's order.", "The gap in r²SCAN+U may be too narrow, but a U on Mo or W can also open a gap in a crystal that is really a metal."], "caution": "Some of these results are doubtful; see the notes after them.", "values": {"magnetic_order": "ferromagnetic", "kind_of_order_is_decided_in_this_method": false, "net_moment_μB_per_formula_unit": 3.0, "magnetisation_T": 0.23, "site_moments_μB": {"Mo": 1.74, "F2": 0.05, "F3": 0.03}}, "structure": {"cell": {"a": 7.384, "b": 7.574, "c": 10.726}, "sites": [["Rb", "4e", 0, 0.25, 0.573], ["Zn", "4c", 0.25, 0.25, 0.25], ["Mo", "4a", 0, 0, 0], ["F", "4e", 0, 0.25, 0.3054], ["F", "4e", 0, 0.25, 0.9193], ["F", "16j", 0.2113, 0.0577, 0.1176]], "relaxed_in": "r²SCAN+U (U = 2.7 eV on Mo)", "starting_structure": "a calculated one from the Alexandria database"}, "ground_state": {"method": "r²SCAN+U", "program": "dft", "energy_above_hull_meV_per_atom": 5}, "notes_on_the_results": {"notes": ["The lowest orders that were compared lie within 1 meV per magnetic atom of each other, so in this method the crystal would order only below about 10 K, if at all, unless other pairs of spins couple more strongly.", "The magnetic order is undecided, since the lowest states are too close to rank with confidence. One of them has opposed spins and no net moment, and the values are for another.", "This is the lowest state found from nine collinear starts. The gap depends on the order: in r²SCAN+U and on the same k-points, another state, with opposed spins and no net moment, has a gap that is 0.29 eV wider."]}}